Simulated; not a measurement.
{"formula": "Mg3In3Sn2", "space_group": "Pmmm", "property": "relaxed structure and formation energy", "method": {"name": "r²SCAN", "program": "dft", "known_error": "On alloys and other crystals with few anions or none in our tests, it missed measured formation enthalpies by 0.05 eV per atom and volumes by 1.5% on average. Its competing phases and elements may have used any of our builds. Put on one zero, their energies agreed within 0.13 meV per atom in nine of ten, but about one magnetic run in fifty ended in another state."}, "notes": ["A learned potential took the relaxation's first steps, and DFT finished it. No distortion of lower symmetry was looked for, except any that an order of spins or orbitals brings, so the crystal may be unstable against one.", "The values with spin–orbit coupling rest on a further run, with no atom moved. All the others leave it out.", "The hull is built from a list of measured and predicted phases of these elements, in the same method. Most of those were relaxed by a learned potential and then loosely by DFT, which in a few left the potential's cell as it was.", "The states at the Fermi level are averaged over about 0.1 eV.", "A label such as Mg1 counts that element's sites, in the structure's order.", "The formation energy is relative to hcp Mg, tetragonal In and grey Sn.", "r²SCAN puts grey tin, the reference for Sn, about 0.1 eV per atom too far below white tin, the metal (against the real difference in Mehl et al., arXiv:2010.07168). So a metal's formation energy can be about 0.1 eV too high for each Sn atom, as our fit to measured intermetallics also finds, with a wide scatter. That changes its energy above the hull only where elemental Sn is a competing phase."], "structure": {"cell": {"a": 4.632, "b": 4.639, "c": 8.921}, "sites": [["Mg", "1a", 0, 0, 0], ["Mg", "1c", 0, 0, 0.5], ["Mg", "1f", 0.5, 0.5, 0], ["In", "1h", 0.5, 0.5, 0.5], ["In", "2r", 0, 0.5, 0.2413], ["Sn", "2s", 0.5, 0, 0.2389]], "relaxed_in": "r²SCAN", "before_relaxation": {"source": "a calculated one from the Alexandria database", "space_group": "Pmmm", "cell": {"a": 4.648, "b": 4.652, "c": 9.091}, "sites": [["Mg", "1a", 0, 0, 0], ["Mg", "1c", 0, 0, 0.5], ["Mg", "1f", 0.5, 0.5, 0], ["In", "1h", 0.5, 0.5, 0.5], ["In", "2r", 0, 0.5, 0.2401], ["Sn", "2s", 0.5, 0, 0.2379]]}}, "values": {"formation_energy_eV_per_atom": -0.063, "energy_above_hull_meV_per_atom": 83, "cohesive_energy_eV_per_atom": 2.42, "band_gap_eV": 0.0, "states_at_fermi_level_per_eV_per_atom": 0.38, "unenhanced_sommerfeld_coefficient_mJ_per_K2_per_mol_of_atoms": 0.91, "density_g_per_cm3": 5.67, "volume_Å3_per_atom": 23.96, "magnetic_order": "none", "formation_energy_with_spin_orbit_eV_per_atom": -0.063, "band_gap_with_spin_orbit_eV": 0.0, "states_at_fermi_level_with_spin_orbit_per_eV_per_atom": 0.39, "dimensions_of_bonding": 3, "is_polar": false, "nearest_neighbours_Å": {"Mg–Sn": 3.15, "Mg–In": 3.16, "In–In": 3.27}, "neighbours": {"Mg1": "4 Sn at 3.15 Å, 4 In at 3.16 Å and 4 Mg at 3.28 Å", "Mg2": "8 In (4 at 3.27 and 4 at 3.28 Å) and 4 Sn at 3.28 Å [cuboctahedron]", "Mg3": "4 Sn at 3.15 Å, 4 In at 3.16 Å and 4 Mg at 3.28 Å", "In1": "4 In at 3.27 Å, 4 Mg at 3.28 Å and 4 Sn at 3.29 Å [cuboctahedron]", "In2": "6 Mg (4 at 3.16 and 2 at 3.27 Å), 2 In at 3.27 Å and 4 Sn at 3.28 Å [cuboctahedron]", "Sn": "6 Mg (4 at 3.15 and 2 at 3.28 Å) and 6 In (4 at 3.28 and 2 at 3.29 Å) [cuboctahedron]"}, "lowest_mixture_of_other_formulas": [{"formula": "Mg2Sn", "space_group": "Fm-3m", "share_of_atoms": 0.562, "formation_energy_eV_per_atom": -0.26, "structure_is_from": "the Materials Project"}, {"formula": "In", "share_of_atoms": 0.375}, {"formula": "Sn", "share_of_atoms": 0.062}], "energy_above_that_mixture_meV_per_atom": 83}, "notes_on_the_results": {"notes": ["No lower state came from starting with parallel or opposed spins."]}, "run_times": {"relaxation_and_ground_state": ["The learned potential PET-MAD, first guess at the structure, which DFT may not use (8 atoms): 13 s on 4 vCPUs (Intel Xeon).", "r²SCAN single point, 9 runs (8 atoms): from 12 s (160 k-points, light settings) to 32 s (180 k-points, spin-polarised, light settings) on 4 vCPUs (Intel Xeon), summing to 2.8 min.", "r²SCAN single point, 4 runs (16 atoms, spin-polarised, light settings): from 6 s (108 k-points) to 24 s (90 k-points) on 16 vCPUs, summing to 56 s.", "r²SCAN relaxation, 2 runs (8 atoms): 11 s (192 k-points, 5 steps) and 11 s (448 k-points, 8 steps) on 16 vCPUs.", "r²SCAN single point with band energies (8 atoms, 216 k-points, bands at 203 k-points): 8 s on 16 vCPUs (AMD EPYC).", "r²SCAN single point with density of states (8 atoms, 120 k-points, 960-point k-mesh for the density of states): 10 s on 16 vCPUs (Intel Xeon).", "r²SCAN+SOC single point with density of states (8 atoms, 120 k-points, 960-point k-mesh for the density of states): 24 s on 16 vCPUs (Intel Xeon).", "Together these used 44 vCPU-minutes."]}}